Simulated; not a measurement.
{"formula": "Ni3In", "space_group": "I4/mmm", "property": "optical response and colour of a metal", "method": {"name": "r²SCAN", "program": "dft", "known_error": "In our tests on 21 metals, its reflectance near 633 nm missed the measured one by 4 percentage points in the median, but by 19 to 28 in copper, TiN and AuAl₂, and in an earlier test by 38 in VN."}, "notes": ["The spectrum is that of independent particles, without local fields or spin–orbit coupling. The free electrons' damping isn't calculated, but taken as 0.1 eV. The transitions between bands are smeared by 0.1 eV, and their lifetimes, which would smooth peaks and dips, are left out.", "A reflectance is a flat surface's at normal incidence, and the colour is that of its mirror reflection in daylight. They and ε are means over polarisations. The film is free-standing and has that mean ε, and the sunlight is AM1.5G. The sphere is far smaller than the wavelength, and a value for a range is a mean over photon energy.", "These are the figures of the magnetic order that is given, and can change much with that order. The plasma energy and colour can be far off if the moments are false. Its magnetic order, with its orbitals, has less symmetry than the structure, and so adds to any difference between polarisations. Domains, or warmth, would average that part out.", "The lowest plasmon is taken as the first energy at which ε₁ rises through zero with an ε₂ under 2, or under 5 if that zero is sharp. The strongest peak of energy loss can lie far higher. Over 8 eV ε₁ often grazes zero, so the plasmon can be many eV wide, and another zero could have counted. Its energy hasn't been tested against measurement."], "caution": "The crystal's structure or ground state is in some doubt; see the notes after the results.", "structure": {"cell": {"a": 3.796, "c": 7.018}, "sites": [["Ni", "2a", 0, 0, 0], ["Ni", "4d", 0, 0.5, 0.25], ["In", "2b", 0, 0, 0.5]], "relaxed_in": "r²SCAN", "starting_structure": "a calculated one from the Open Quantum Materials Database"}, "values": {"unscreened_plasma_energy_of_free_electrons_eV": 3.48, "polarisation_of_plasmon_and_onset": "along c", "lowest_plasmon_eV": 13.2, "interband_onset_eV": null, "reflectance_percent": {"450 nm": 50, "550 nm": 60, "633 nm": 66, "650 nm": 67}, "permittivity_at_633_nm": {"ε1": -10, "ε2": 16}, "interband_ε2": {"0.5 eV": 88, "0.75 eV": 60, "1 eV": 57, "1.25 eV": 39, "1.5 eV": 27, "2 eV": 15, "3 eV": 7.9, "5 eV": 9.4}, "plasmonic_quality_−ε1/ε2_at_633_nm": 0.66, "colour_CIELAB": {"L*": 82, "a*": 1, "b*": 10, "C*": 10}, "sunlight_absorbed_by_an_opaque_piece_percent": 35, "daylight_through_a_10_nm_film_percent": 31, "width_of_hyperbolic_range_eV": null, "absorption_of_a_small_sphere_in_water_um2_per_um3": {"400 to 700 nm": 24, "700 to 1350 nm": 4.0}, "mean_interband_ε2_from_800_to_2500_nm": 51}, "ground_state": {"method": "r²SCAN", "program": "dft", "energy_above_hull_meV_per_atom": 87, "magnetic_order": "antiferromagnetic", "kind_of_order_is_decided_in_this_method": false}, "notes_on_the_results": {"notes": ["The free electrons' plasma energy is 3.48 eV (3.2 across c and 4.0 along c). The plasmon is given for light polarised along c, where the crystal conducts best. That polarisation's ε₁ first rises through zero at 3.44 eV, but with an ε₂ of 7.5 that is too damped to count as a plasmon. The lowest zero that is sharp, or has little loss, is the plasmon at 13.20 eV.", "Up to 8 eV, the mean ε₂ of the transitions between bands has a local peak of 9.8 at 4.9 eV. For light polarised along c, the ε₂ of the transitions between bands is already over 1 at 0.3 eV, the lowest energy that is looked at, so no onset is given. A clear window, in which it stays under 1 just above the plasmon, is looked for only where the plasmon lies under 5 eV.", "The absorption of a small sphere of it in water has no strong, clear peak between 0.5 and 5 eV, but rises to 52 μm² per μm³ by 5 eV. The sphere's plasmon needs ε₁ near −3.5 and a small ε₂.", "From 0.69 eV to 0.87 eV, ε₁ is negative for one polarisation and positive for another, and that is the widest of several such stretches. But to count as hyperbolic it has to be larger in size than ε₂ in both, and no such range is 0.05 eV wide. Within that stretch it comes nearest at 0.79 eV, where ε is 0.62 + 68i across c and −34 + 49i along c.", "The order of its spins splits polarisations that the structure makes alike, so its contrast between polarisations and any hyperbolic range may owe something to that order, and aren't given as values.", "The remaining notes are on the crystal's structure and ground state.", "Another structure of this formula, one from the Materials Project in space group P6_3/mmc, lies 36 meV per atom below the crystal.", "The magnetic order is undecided, since the lowest states are too close to rank with confidence. DFT often gives a metal weak moments that the real one lacks, so this one's may not be real.", "In its magnetic order, a distortion strains the crystal by up to 0.3% and shifts atoms by up to 0.02 Å, which is averaged out in the structure that is given."]}, "run_times": {"this_property": ["r²SCAN single point with independent-particle optics (8 atoms, 2,400 k-points, 131 bands, k·p interpolation between the k-points, spin-polarised): 6.9 min on 16 vCPUs (Intel Xeon)."]}}